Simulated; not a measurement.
{"material": "amorphous B₆₃H₃₇ at 1.766 g/cm³", "family": "covalent amorphous films", "design": {"base": "B", "second": "H", "second_percent": 37, "third": null, "third_percent": 0, "fourth": null, "fourth_percent": 0, "packing": 90}, "nominal_atomic_percent": {"B": 63.0, "H": 37.0}, "method": "One cell of this glass, which learned potentials quenched from the melt and DFT then relaxed. One cell's values scatter about the glass's. Springs hindered gas molecules from forming while it was hot, and where there is Si they also hinder any O from bonding to C or H. The density is an input. So fast a quench leaves far more dangling bonds than a real film has, and the composition may really crystallise or unmix. VASP then calculated the cells in r²SCAN+rVV10 at one k-point, without spin. A cell counts as relaxed if no force is over 0.15 eV/Å. A learned potential proposes how the ions follow a strain or a field, and directions in which it slides are pinned. That can leave one cell's modulus a fifth too high. The moduli are Voigt's averages, an upper bound. Neighbours are counted within 0.4 Å of the sum of their covalent radii but not across four-membered rings, and their means are over the atoms other than hydrogen. The mean bond length averages each kind of bond's median, and leaves out bonds to hydrogen. The formation energy is from the elements' crystals and molecules, whose runs had their own cutoff and k-meshes, with no correction. The electrons' responses are plain r²SCAN's. The spectrum is of independent electrons on a finer mesh, with the empty bands raised by HSE06's shift. The index is at 633 nm, from ε∞ in a finite field, with that spectrum's dispersion. A defect's absorption can pull a cell's index below √ε∞.", "check_against_measurements": {"summary": "Against measurements on deposited films, at their measured densities, this method's mean error, and its root-mean-square error in a change, were: Young's modulus 15% high and 31% (9 cases, and 4 with no value); index 31% high and 76% (10 cases, and 7 with no value); dielectric constant κ 4% low and 23% (13 cases, and 1 with no value). Over amorphous materials of all sorts, they were 1% high and 2% for 50 bond lengths, and 1% high and 13% for 53 coordination numbers. The index did no better than predicting no change. No formation energy or thermal conductivity was compared.", "properties": {"Young's modulus": {"bar": "missed, with an error in a change of 31%, against a bar of 22% and 143% for predicting no change", "least_change_taken_as_resolved": "37%"}, "dielectric constant κ": {"bar": "missed, with an error in a change of 23%, against a bar of 15% and 40% for predicting no change", "least_change_taken_as_resolved": "27%"}, "mean bond length": {"bar": "missed, with an error in a change of 2.7% among films, against a bar of 2% and 22% for predicting no change", "least_change_taken_as_resolved": "4%"}, "mean coordination number": {"bar": "missed, with an error in a change of 13% (15% among films), against a bar of 10% and 69% for predicting no change", "least_change_taken_as_resolved": "17%"}}, "failed": {"refractive index": "an error in a change of 76%, against a bar of 3.5% and 18% for predicting no change"}}, "atoms_in_the_cell": {"B": 84, "H": 50}, "density_g_per_cm3": 1.766, "youngs_modulus_gpa": 141.967, "mean_coordination": 6.202, "mean_bond_length_angstrom": 1.774, "formation_energy_ev_per_atom": 0.063, "pressure_gpa": 8.126, "bulk_modulus_gpa": 95.859, "shear_modulus_gpa": 56.643, "electronic_dielectric_constant": 6.462, "hse06_gap_between_levels_at_gamma_ev": 1.699, "failures": [], "structure_from_the_learned_potential": {"cubic_cell_side_angstrom": 9.659, "positions_angstrom": {"B": [[3.694, 0.25, 6.568], [8.388, 5.195, 8.522], [3.047, 5.242, 4.965], [3.152, 3.061, 3.216], [6.702, 9.659, 3.024], [9.6, 4.838, 5.706], [9.065, 5.86, 6.926], [2.828, 8.473, 0.679], [0.881, 3.308, 8.067], [9.216, 8.022, 2.88], [8.526, 8.259, 6.098], [1.325, 9.22, 0.065], [5.833, 8.228, 2.96], [1.115, 3.232, 0.068], [1.281, 0.575, 8.351], [2.534, 1.771, 4.354], [8.59, 5.237, 0.55], [0.18, 1.837, 8.815], [2.877, 4.709, 6.536], [8.364, 2.577, 1.627], [3.226, 7.449, 7.283], [7.914, 2.011, 8.454], [2.927, 8.632, 4.167], [3.013, 8.498, 5.877], [4.847, 2.621, 5.951], [3.846, 3.416, 7.07], [1.585, 7.066, 7.793], [1.531, 4.295, 5.342], [8.634, 6.678, 5.405], [1.556, 3.07, 3.958], [2.091, 3.249, 6.923], [0.209, 2.163, 0.978], [0.424, 4.77, 9.2], [0.82, 8.581, 8.179], [8.232, 6.722, 2.476], [9.246, 6.582, 3.829], [9.606, 8.143, 4.67], [2.591, 6.672, 0.771], [6.589, 6.743, 2.681], [4.286, 0.319, 8.204], [7.469, 6.099, 4.079], [8.448, 9.541, 3.409], [7.14, 2.753, 0.254], [4.317, 9.074, 9.654], [2.766, 5.859, 7.706], [9.068, 2.608, 7.344], [4.095, 1.424, 5.036], [2.322, 4.514, 3.637], [2.898, 0.543, 9.432], [7.102, 4.559, 9.474], [4.358, 9.365, 5.046], [9.572, 7.424, 7.286], [1.672, 5.923, 9.13], [9.333, 1.844, 5.831], [0.858, 0.713, 5.421], [3.405, 5.643, 9.354], [4.323, 6.469, 8.129], [1.773, 9.516, 6.744], [2.768, 0.992, 7.689], [5.95, 8.881, 4.613], [4.776, 2.966, 4.264], [8.434, 1.5, 0.317], [9.328, 4.3, 7.505], [7.15, 9.24, 5.946], [1.606, 7.608, 9.406], [8.705, 8.461, 8.047], [6.994, 7.432, 5.634], [1.468, 2.402, 5.562], [1.468, 8.788, 5.092], [4.224, 7.266, 0.107], [4.011, 4.43, 3.795], [3.106, 1.997, 6.328], [1.815, 0.278, 3.849], [9.557, 3.92, 1.25], [7.652, 4.056, 1.33], [4.577, 8.187, 8.204], [4.51, 4.335, 5.58], [8.746, 0.08, 5.226], [5.975, 7.118, 4.231], [7.491, 8.282, 2.182], [3.533, 0.509, 3.697], [8.134, 6.822, 8.128], [7.249, 0.524, 4.526], [7.648, 3.692, 7.929]], "H": [[4.825, 8.339, 2.386], [5.007, 6.572, 4.58], [8.807, 2.405, 4.93], [4.698, 5.02, 3.039], [6.968, 1.66, 4.611], [6.052, 5.081, 9.43], [5.835, 2.228, 6.456], [8.141, 0.393, 0.551], [5.096, 7.026, 0.861], [3.89, 4.652, 0.122], [7.223, 4.965, 4.307], [0.572, 2.786, 3.395], [9.12, 0.653, 2.847], [5.77, 2.798, 3.649], [5.983, 6.036, 1.969], [7.207, 1.229, 7.933], [7.034, 4.326, 2.286], [6.804, 3.846, 7.12], [5.161, 9.509, 0.697], [4.025, 0.697, 2.647], [0.922, 1.581, 1.701], [8.712, 6.319, 1.254], [2.964, 6.392, 4.821], [3.025, 7.699, 3.467], [7.535, 8.527, 1.024], [1.257, 0.318, 2.827], [6.248, 0.866, 2.359], [0.473, 5.843, 3.634], [0.594, 9.48, 0.929], [8.765, 4.233, 5.146], [6.018, 2.37, 0.366], [8.034, 9.287, 8.492], [7.004, 7.077, 8.356], [2.257, 3.253, 0.361], [0.463, 4.414, 2.146], [5.187, 1.085, 8.278], [1.853, 5.219, 2.843], [2.771, 8.7, 1.828], [8.117, 2.302, 2.739], [2.409, 6.435, 1.902], [5.446, 4.993, 5.871], [5.672, 8.193, 7.765], [6.397, 6.895, 6.496], [2.97, 1.434, 0.541], [6.629, 0.052, 6.879], [5.279, 5.911, 7.729], [4.327, 3.428, 8.15], [3.461, 7.291, 6.007], [0.475, 8.193, 2.179], [3.3, 2.687, 2.107]]}}, "structure_relaxed_by_dft": {"cubic_cell_side_angstrom": 9.659, "positions_angstrom": {"B": [[3.716, 0.259, 6.605], [8.249, 5.159, 8.398], [3.054, 5.262, 4.943], [3.105, 3.131, 3.097], [6.723, 9.649, 3.033], [9.639, 4.859, 5.639], [9.088, 5.858, 6.866], [2.848, 8.518, 0.733], [0.852, 3.333, 8.063], [9.17, 7.986, 2.839], [8.512, 8.221, 6.077], [1.28, 9.232, 0.135], [5.82, 8.263, 2.976], [1.113, 3.291, 0.069], [1.292, 0.602, 8.4], [2.541, 1.78, 4.152], [8.495, 5.18, 0.425], [0.22, 1.882, 8.844], [2.878, 4.748, 6.538], [8.358, 2.548, 1.699], [3.387, 7.435, 7.247], [7.658, 2.23, 8.54], [2.963, 8.599, 4.177], [3.093, 8.477, 5.879], [4.783, 2.609, 5.958], [3.861, 3.473, 7.109], [1.673, 7.205, 7.732], [1.562, 4.332, 5.298], [8.611, 6.603, 5.369], [1.556, 3.085, 3.908], [2.057, 3.289, 6.896], [0.217, 2.212, 0.97], [0.388, 4.789, 9.078], [0.835, 8.576, 8.283], [8.152, 6.729, 2.47], [9.209, 6.544, 3.81], [9.594, 8.141, 4.612], [2.507, 6.681, 0.785], [6.518, 6.712, 2.702], [4.336, 0.254, 8.228], [7.386, 6.091, 4.102], [8.48, 9.547, 3.431], [7.077, 2.538, 0.53], [4.334, 9.061, 0.06], [2.802, 5.901, 7.712], [9.026, 2.581, 7.385], [3.979, 1.409, 5.119], [2.308, 4.572, 3.625], [2.888, 0.5, 9.492], [7.022, 4.1, 9.248], [4.374, 9.353, 5.053], [9.626, 7.445, 7.306], [1.651, 5.948, 9.112], [9.381, 1.804, 5.891], [0.864, 0.688, 5.395], [3.399, 5.672, 9.396], [4.383, 6.468, 8.211], [1.842, 9.477, 6.792], [2.816, 0.944, 7.773], [5.969, 8.875, 4.635], [4.676, 2.918, 4.241], [8.43, 1.502, 0.321], [9.325, 4.304, 7.412], [7.174, 9.253, 5.962], [1.542, 7.629, 9.458], [8.547, 8.457, 7.893], [6.975, 7.403, 5.649], [1.618, 2.364, 5.534], [1.479, 8.773, 5.075], [4.198, 7.278, 0.187], [4.014, 4.43, 3.774], [3.125, 2.027, 6.52], [1.85, 0.216, 3.778], [9.489, 3.945, 1.226], [7.623, 4.006, 1.249], [4.687, 8.18, 8.273], [4.477, 4.353, 5.59], [8.758, 0.061, 5.215], [5.936, 7.105, 4.238], [7.454, 8.263, 2.156], [3.568, 0.507, 3.704], [8.297, 6.776, 8.169], [7.304, 0.556, 4.516], [7.675, 3.694, 7.602]], "H": [[4.8, 8.377, 2.418], [4.948, 6.584, 4.598], [9.033, 2.429, 4.94], [4.727, 4.995, 3.025], [7.051, 1.708, 4.598], [5.937, 4.561, 9.212], [5.774, 2.177, 6.434], [8.251, 0.352, 0.458], [4.996, 7.023, 1.007], [3.866, 4.687, 0.195], [7.179, 4.94, 4.306], [0.532, 2.809, 3.412], [9.166, 0.65, 2.865], [5.619, 2.612, 3.591], [5.921, 5.96, 2.025], [6.937, 1.454, 8.016], [7.004, 4.445, 2.144], [6.948, 3.901, 6.696], [5.16, 9.528, 0.763], [4.121, 0.688, 2.682], [0.948, 1.663, 1.709], [8.504, 6.276, 1.158], [2.99, 6.421, 4.881], [3.095, 7.651, 3.497], [7.458, 8.498, 0.989], [1.25, 0.135, 2.786], [6.277, 0.871, 2.389], [0.347, 5.731, 3.542], [0.586, 9.535, 1.019], [8.802, 4.204, 5.121], [5.98, 2.136, 0.747], [8.199, 9.444, 8.404], [7.385, 7.598, 8.413], [2.239, 3.389, 0.408], [0.356, 4.515, 2.104], [5.209, 1.052, 8.292], [1.824, 5.31, 2.869], [2.74, 8.718, 1.878], [8.204, 2.328, 2.847], [2.282, 6.518, 1.922], [5.431, 5.001, 5.837], [5.819, 8.194, 7.915], [6.4, 6.903, 6.553], [2.956, 1.413, 0.582], [6.66, 0.115, 6.878], [5.344, 5.887, 7.853], [4.36, 3.55, 8.175], [3.658, 7.252, 6.018], [0.437, 8.082, 2.126], [3.316, 2.836, 1.974]]}}, "run_times": ["melt and quenches on learned NEPs in LAMMPS, and an anneal on PET-MAD-S 1.6, 6 runs (134 to 136 atoms): 7,493 to 7,758 s each on 4 vCPUs (AMD EPYC).", "r²SCAN+rVV10 relaxation in VASP, 5 runs (134 to 136 atoms): 579 to 1,141 s each on 16 vCPUs (AMD EPYC, Intel Xeon).", "r²SCAN response to a field in VASP, 3 runs (134 to 136 atoms): 540 to 1,240 s each on 16 vCPUs (AMD EPYC).", "r²SCAN+rVV10 force constants in VASP, 3 runs (134 to 136 atoms): 637 to 758 s each on 16 vCPUs (AMD EPYC, Intel Xeon).", "r²SCAN+rVV10 elastic constants in VASP, 5 runs (134 to 136 atoms): 800 to 1,317 s each on 16 vCPUs (AMD EPYC, Intel Xeon).", "HSE06 levels in VASP, 3 runs (134 to 136 atoms): 43 to 61 s each on 16 vCPUs (AMD EPYC).", "r²SCAN optical spectrum in VASP, 3 runs (134 to 136 atoms): 177 to 408 s each on 16 vCPUs (AMD EPYC)."]}